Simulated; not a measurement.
{"formula": "GeSi", "crystal": "ordered SiGe", "space_group": "F-43m", "property": "how much a point defect lowers the lattice thermal conductivity", "of": {"defect": "Ta on Si's site", "site": "4c (0.25, 0.25, 0.25)", "charge": 1, "unpaired_electrons": 0, "guest's_distance_from_that_site_in_r²SCAN_Å": 0.0, "masses_amu": {"Ta": 180.9, "Si": 28.1}, "1e20_per_cm3_as_percent_of_the_atoms": 0.21}, "series": ["Defects on Si's site in ordered SiGe, at a charge of +1, as scatterers of heat", "Ta on Si's site in ordered SiGe, at each charge, as a scatterer of heat", "Ta on Si's site in different crystals, at a charge of +1, as a scatterer of heat"], "method": {"programs": "VASP 6.6.1 for the forces, phono3py 4.13 for three-phonon scattering and the Boltzmann equation, FourPhonon 1.3 for four-phonon scattering, and our own scripts for the sum over the three lowest branches, isotope scattering (by Tamura's formula), relaxations, force constants and T-matrix", "steps": ["The defect's spin and starting structure were taken from a separate search of ours in VASP, among several structures. By that search's energies in r²SCAN, set against HSE06's band edges, this is its stable charge for Fermi levels from 0 to 0.2 eV above the valence-band top, in a gap of 1.09 eV.", "It was relaxed in r²SCAN in supercells of 64 and 216 sites, and from r²SCAN's structure in HSE06 and in PBEsol in 64, each at that method's own lattice constants, in a uniform background charge. Since one k-point can distort a defect in the small supercell, r²SCAN relaxed it there with 4 symmetric ones, and the force that one alone then leaves was taken out of the other two methods' relaxations. Its distances and stretching constants are given for the large supercell in r²SCAN, and for the small one in the other two.", "In each of those, force constants were calculated for the guest and its first neighbours, and for any far-moved or spin-bearing atoms and their neighbours, by moves of ±0.02 Å, with symmetry used for equivalent atoms. In r²SCAN's small supercell that was done for the nearest 17 atoms, out to about the second neighbours, and every method takes the outer ones' part from there. HSE06 and PBEsol take the change from the small supercell to the large one from r²SCAN. Further out, to about 11 Å, the change in the force constants comes from the defect's strain and the pure crystal's third-order constants.", "Each phonon's rate of scattering is the T-matrix's, which holds to all orders for one defect in an endless crystal (after Mingo and others, 2010). It's averaged over the defect's orientations, multiplied by the concentration, and added to the phonon's other rates. A rate that is given for a frequency is a weighted mean over the phonons within about 12% of it, each scaled to it as the fourth power (or within about 20% and as the square, for the pure crystal's). So near a sharp resonance it can be far from the rate at that very frequency. Mass and bonds interfere, so their separate parts don't add up to the whole. A resonance here is a frequency at which one scattering channel's phase shift rises through an odd multiple of π/2, where that channel scatters as strongly as it can. It may be sharp or very broad, and is counted only if the shift goes on by at least 0.1π before it falls back. The shifts are found with the crystal's spectrum smoothed over about 0.2% of its highest frequency, so a resonance that needs a sharper feature of that spectrum, such as a flat band's edge, isn't counted. In 200 tests on coarser grids of frequencies and wavevectors, 96% gave the same result within 3%. In the others the lowest resonance moved by up to 60%, or was found on only one grid.", "The pure crystal was relaxed in each method, at 0 K and with no thermal expansion. HSE06's was relaxed in r²SCAN with the hybrid's change in the forces and stress added, as found in a supercell of 64 atoms.", "Its harmonic force constants come from moving each atom by ±0.02 Å, in r²SCAN in a supercell of 216 atoms. HSE06's and PBEsol's are those, plus the method's own difference from r²SCAN in 64 atoms. Each supercell has one k-point, away from Γ, and a cutoff of 420 eV. The host's Ge has its d shell in the PAW core. The dipoles' long-range part has VASP's Born charges in PBEsol, and the electronic permittivity in r²SCAN from our DFT code.", "Its third- and fourth-order constants were fitted to the forces in small, randomly shaken supercells, in r²SCAN and in PBEsol. HSE06 has no fit of its own. It takes r²SCAN's, with the third order multiplied by 1.01, the ratio of the two methods' cubic forces in one shaken supercell.", "The conductivity is the lattice's alone, with three-phonon, four-phonon and natural isotope scattering, and is a mean over directions unless one is named. Relaxation times were summed over a mesh of 29,791 wavevectors, except in the three lowest branches, which our own script summed over 6,000 distinct ones that crowd towards Γ. There the three- and four-phonon rates are interpolated, with the three-phonon ones near Γ calculated on meshes two and four times as fine. For longer waves than were calculated, both are taken to fall as the square of the frequency. What the full solution of the Boltzmann equation adds to the relaxation times' result was taken from a mesh of 9,261 wavevectors, and the tunnelling between branches was added."], "known_error": "This method missed our pass mark against measurements at 300 K. For 11 impurities that give few free carriers, r²SCAN's added thermal resistivity is typically off by a factor of 1.6, either way, where the mark was 1.5. The worst three are off by 2.5 to 3, and the conductivity itself typically by 22%. Of 21 pairs of their samples that differ clearly, 15 are in the right order. A twelfth impurity gave no result. It's much worse for dopants that give free carriers. For five in Si, 3C-SiC and GaN, the measured added resistivity is typically four times r²SCAN's, and can be far more, probably because the carriers' own scattering is left out. So these values aren't those of a crystal with that many free carriers. The change in the force constants is cut off beyond the nearest atoms, in every method alike. Against r²SCAN's own forces for a frozen sound wave, on ten dopants, that put the bonds' part of the scattering off by about 10% in the middle of the acoustic band, and by a typical factor of 1.5 (2.7 at worst) at the lowest frequencies tested, either way. Against published calculations of 12 defects, r²SCAN's added resistivity is within 40% for nine. For three shallow dopants it's about two to four times smaller than theirs, which we haven't explained."}, "results": {"r²SCAN": {"mean_conductivity_at_300_K_without_free_carriers_W_per_m_K": {"pure": 128, "1e17 per cm³": 125, "1e18 per cm³": 110, "1e19 per cm³": 74.4, "1e20 per cm³": 33.7, "1e21 per cm³": 12.3}, "defects_per_cm3_that_lower_it_by": {"a tenth": 6.2e+17, "half": 1.7e+19}, "with_1e20_defects_per_cm3": {"fall_at_300_K_percent": 74, "added_thermal_resistivity_at_300_K_m_K_per_kW": 22, "conductivity_at_300_K_with_part_of_the_scattering_W_per_m_K": {"the change of mass alone": 45.4, "the change of the bonds alone": 45.5}, "other_conductivities_W_per_m_K": {"at 200 K": {"pure": 194, "with_defects": 46.6}, "at 400 K": {"pure": 95.0, "with_defects": 27.7}, "at 600 K": {"pure": 61.1, "with_defects": 21.1}, "with boundaries that limit free paths to 20 nm, at 300 K": {"pure": 10.5, "with_defects": 6.89}, "with boundaries that limit free paths to 100 nm, at 300 K": {"pure": 29.5, "with_defects": 12.4}, "with boundaries that limit free paths to 1000 nm, at 300 K": {"pure": 73.1, "with_defects": 18.6}}, "below_which_half_of_the_heat_is_carried_by_relaxation_times_at_300_K": {"frequency_THz": {"pure": 2.1}, "free_path_nm": {"pure": 780}}, "mean_scattering_rates_of_phonons_at_300_K_per_ns": {"0.5 THz": {"by_the_defects": 0.095, "by_their_mass_alone": 0.046, "by_their_bonds_alone": 0.047, "in_the_pure_crystal": 0.74}, "1 THz": {"by_the_defects": 2.1, "by_their_mass_alone": 1.0, "by_their_bonds_alone": 0.85, "in_the_pure_crystal": 1.9}, "1.5 THz": {"by_the_defects": 33, "by_their_mass_alone": 10, "by_their_bonds_alone": 5.6, "in_the_pure_crystal": 2.6}, "2 THz": {"by_the_defects": 280, "by_their_mass_alone": 130, "by_their_bonds_alone": 30, "in_the_pure_crystal": 4.0}, "3 THz": {"by_the_defects": 130, "by_their_mass_alone": 56, "by_their_bonds_alone": 130, "in_the_pure_crystal": 22}, "4 THz": {"by_the_defects": 89, "by_their_mass_alone": 36, "by_their_bonds_alone": 76, "in_the_pure_crystal": 33}}}, "lowest_resonance": {"frequency_THz": 1.9}, "the_guest's_neighbours": [{"to": "4 Ge", "distance_Å": 2.53, "stretching_constant_eV_per_Å2": 9.4}], "Si's_neighbours_in_the_pure_crystal": [{"to": "4 Ge", "distance_Å": 2.4, "stretching_constant_eV_per_Å2": 7.3}], "principal_stiffnesses_against_moving_that_atom_alone_eV_per_Å2": {"Ta": [14.5, 14.5, 14.5], "Si in the pure crystal": [13.1, 13.1, 13.1]}}, "HSE06": {"mean_conductivity_at_300_K_without_free_carriers_W_per_m_K": {"pure": 133, "1e17 per cm³": 130, "1e18 per cm³": 115, "1e19 per cm³": 77.6, "1e20 per cm³": 35.4, "1e21 per cm³": 12.8}, "defects_per_cm3_that_lower_it_by": {"a tenth": 6.2e+17, "half": 1.7e+19}, "with_1e20_defects_per_cm3": {"fall_at_300_K_percent": 73, "added_thermal_resistivity_at_300_K_m_K_per_kW": 21, "conductivity_at_300_K_with_part_of_the_scattering_W_per_m_K": {"the change of mass alone": 48.2, "the change of the bonds alone": 46.6}, "other_conductivities_W_per_m_K": {"at 200 K": {"pure": 203, "with_defects": 49.1}, "at 400 K": {"pure": 99.5, "with_defects": 29.0}, "at 600 K": {"pure": 64.4, "with_defects": 22.2}, "with boundaries that limit free paths to 20 nm, at 300 K": {"pure": 10.7, "with_defects": 7.03}, "with boundaries that limit free paths to 100 nm, at 300 K": {"pure": 30.5, "with_defects": 12.6}, "with boundaries that limit free paths to 1000 nm, at 300 K": {"pure": 75.5, "with_defects": 18.9}}, "below_which_half_of_the_heat_is_carried_by_relaxation_times_at_300_K": {"frequency_THz": {"pure": 2.2}, "free_path_nm": {"pure": 810}}, "mean_scattering_rates_of_phonons_at_300_K_per_ns": {"0.5 THz": {"by_the_defects": 0.1, "by_their_mass_alone": 0.045, "by_their_bonds_alone": 0.052, "in_the_pure_crystal": 0.68}, "1 THz": {"by_the_defects": 2.2, "by_their_mass_alone": 0.97, "by_their_bonds_alone": 0.96, "in_the_pure_crystal": 1.9}, "1.5 THz": {"by_the_defects": 37, "by_their_mass_alone": 9.7, "by_their_bonds_alone": 6.4, "in_the_pure_crystal": 2.6}, "2 THz": {"by_the_defects": 270, "by_their_mass_alone": 130, "by_their_bonds_alone": 36, "in_the_pure_crystal": 3.8}, "3 THz": {"by_the_defects": 130, "by_their_mass_alone": 56, "by_their_bonds_alone": 130, "in_the_pure_crystal": 22}, "4 THz": {"by_the_defects": 91, "by_their_mass_alone": 36, "by_their_bonds_alone": 79, "in_the_pure_crystal": 30}}}, "lowest_resonance": {"frequency_THz": 1.8}, "the_guest's_neighbours": [{"to": "4 Ge", "distance_Å": 2.53, "stretching_constant_eV_per_Å2": 9.4}], "Si's_neighbours_in_the_pure_crystal": [{"to": "4 Ge", "distance_Å": 2.4, "stretching_constant_eV_per_Å2": 7.7}], "principal_stiffnesses_against_moving_that_atom_alone_eV_per_Å2": {"Ta": [14.2, 14.2, 14.2], "Si in the pure crystal": [13.5, 13.5, 13.5]}}, "PBEsol": {"mean_conductivity_at_300_K_without_free_carriers_W_per_m_K": {"pure": 107, "1e17 per cm³": 105, "1e18 per cm³": 92.3, "1e19 per cm³": 62.8, "1e20 per cm³": 29.5, "1e21 per cm³": 10.7}, "defects_per_cm3_that_lower_it_by": {"a tenth": 6e+17, "half": 1.8e+19}, "with_1e20_defects_per_cm3": {"fall_at_300_K_percent": 72, "added_thermal_resistivity_at_300_K_m_K_per_kW": 25, "conductivity_at_300_K_with_part_of_the_scattering_W_per_m_K": {"the change of mass alone": 42.5, "the change of the bonds alone": 36.3}, "other_conductivities_W_per_m_K": {"at 200 K": {"pure": 168, "with_defects": 40.7}, "at 400 K": {"pure": 77.5, "with_defects": 24.0}, "at 600 K": {"pure": 48.1, "with_defects": 18.1}, "with boundaries that limit free paths to 20 nm, at 300 K": {"pure": 9.7, "with_defects": 6.31}, "with boundaries that limit free paths to 100 nm, at 300 K": {"pure": 26.1, "with_defects": 11.1}, "with boundaries that limit free paths to 1000 nm, at 300 K": {"pure": 61.0, "with_defects": 16.2}}, "below_which_half_of_the_heat_is_carried_by_relaxation_times_at_300_K": {"frequency_THz": {"pure": 1.9}, "free_path_nm": {"pure": 840}}, "mean_scattering_rates_of_phonons_at_300_K_per_ns": {"0.5 THz": {"by_the_defects": 0.16, "by_their_mass_alone": 0.058, "by_their_bonds_alone": 0.1, "in_the_pure_crystal": 0.9}, "1 THz": {"by_the_defects": 4.5, "by_their_mass_alone": 1.4, "by_their_bonds_alone": 2.0, "in_the_pure_crystal": 2.1}, "1.5 THz": {"by_the_defects": 330, "by_their_mass_alone": 18, "by_their_bonds_alone": 18, "in_the_pure_crystal": 2.7}, "2 THz": {"by_the_defects": 150, "by_their_mass_alone": 180, "by_their_bonds_alone": 180, "in_the_pure_crystal": 7.5}, "3 THz": {"by_the_defects": 100, "by_their_mass_alone": 32, "by_their_bonds_alone": 96, "in_the_pure_crystal": 34}, "4 THz": {"by_the_defects": 86, "by_their_mass_alone": 33, "by_their_bonds_alone": 80, "in_the_pure_crystal": 35}}}, "lowest_resonance": {"frequency_THz": 1.6}, "the_guest's_neighbours": [{"to": "4 Ge", "distance_Å": 2.52, "stretching_constant_eV_per_Å2": 9.4}], "Si's_neighbours_in_the_pure_crystal": [{"to": "4 Ge", "distance_Å": 2.41, "stretching_constant_eV_per_Å2": 7.2}], "principal_stiffnesses_against_moving_that_atom_alone_eV_per_Å2": {"Ta": [13.9, 13.9, 13.9], "Si in the pure crystal": [12.3, 12.3, 12.3]}}}, "agreement": "At 300 K, 1e20 of these defects per cm³ lower the mean conductivity by 74% in r²SCAN, 73% in HSE06 and 72% in PBEsol. So the methods agree closely on the added resistivity, whose largest value is 1.18 times the smallest. Beside that of the Si that it replaces, the guest's mean stiffness is 11% higher in r²SCAN, 5% higher in HSE06 and 13% higher in PBEsol. In every method the changes of mass and of the bonds scatter about equally. The lowest resonance is at 1.9 THz in r²SCAN, 1.8 THz in HSE06 and 1.6 THz in PBEsol.", "structure": {"host": {"cell_in_Å": {"r²SCAN": {"a": 5.553}, "HSE06": {"a": 5.546}, "PBEsol": {"a": 5.56}}, "sites_in_r²SCAN": [["Ge", "4a", 0.0, 0.0, 0.0], ["Si", "4c", 0.25, 0.25, 0.25]], "starting_structure": "a calculated one from the Materials Project"}, "the_guest's_place_in_r²SCAN_as_fractions_of_the_cell": [0.25, 0.25, 0.25], "nearby_atoms_in_r²SCAN_in_Å_from_the_guest_with_x_along_a_and_y_in_the_plane_of_a_and_b": [["Ta", 0.0, 0.0, 0.0], ["Ge", -1.46, -1.46, -1.46], ["Ge", 1.46, 1.46, -1.46], ["Ge", 1.46, -1.46, 1.46], ["Ge", -1.46, 1.46, 1.46], ["Si", 2.81, 2.81, 0.01], ["Si", -2.81, -2.81, 0.01], ["Si", -2.81, 0.01, -2.81], ["Si", -0.01, 2.81, -2.81], ["Si", 2.81, 0.01, 2.81], ["Si", -0.01, -2.81, 2.81], ["Si", 2.81, -2.81, -0.01], ["Si", 0.01, -2.81, -2.81], ["Si", 2.81, -0.01, -2.81], ["Si", -2.81, 2.81, -0.01], ["Si", -2.81, -0.01, 2.81], ["Si", 0.01, 2.81, 2.81]]}, "notes": {"on all the methods": ["These values are for this defect alone, spread at random, with no clusters or precipitates. The higher concentrations may be far more than the crystal can dissolve.", "A charged defect comes with free carriers or with other defects that balance its charge, and their own scattering is left out, as is any heat that carriers conduct. For a shallow dopant, the free carriers can scatter more than the dopant does.", "Spin–orbit coupling is left out.", "In r²SCAN, the added resistivity at 1e20 per cm³ changes by 1.8% without the finest mesh of wavevectors, by relaxation times, and by 2.2% if the second neighbours' own force constants come from the strain alone.", "In the small supercell, one k-point leaves a force of up to 0.18 eV/Å in r²SCAN on the structure that was relaxed with several. So the defect feels its periodic images strongly there, and the other methods' differences from r²SCAN are less sure.", "The real material's atoms are disordered, which scatters phonons strongly. This ordered model conducts much better, so a defect lowers its conductivity by a larger share.", "The pure crystal's own force constants and scattering rates were calculated once beforehand, in 105 core-hours, which the runs below leave out.", "VASP prints its BRMIX warning once in a charged cell's first, rough run, since that starts from neutral atoms' density. That one is harmless."], "on r²SCAN": ["Left free, it lost some of the symmetry of r²SCAN's structure in the small supercell, but gained only 3 meV by that. The single k-point lacks that symmetry too and is the likely cause, so it was relaxed again with the symmetry held, and that is the structure used."], "on PBEsol": ["Left free, it lost some of the symmetry of r²SCAN's structure in the small supercell, but gained only 1 meV by that. The single k-point lacks that symmetry too and is the likely cause, so it was relaxed again with the symmetry held, and that is the structure used."]}, "run_times": ["r²SCAN relaxation in VASP, 3 runs (64 to 216 atoms): 337 to 1,251 s each on 32 vCPUs (AMD EPYC, Intel Xeon).", "r²SCAN relaxation in VASP (64 atoms): 101 s on 16 vCPUs (AMD EPYC).", "r²SCAN force constants in VASP (64 atoms): 520 s on 16 vCPUs (Intel Xeon).", "the change in the force constants, and the supercell's stability, 8 runs: 2 s each on 4 vCPUs (AMD EPYC).", "r²SCAN force constants in VASP, 2 runs (216 atoms): 1,517 to 1,971 s each on 32 vCPUs (AMD EPYC, Intel Xeon).", "the change in the force constants, matched between the supercells, 3 runs: 1 to 2 s each on 4 vCPUs (AMD EPYC).", "the T-matrix, and the Boltzmann equation in phono3py, 3 runs: 282 to 453 s each on 16 vCPUs (AMD EPYC, Intel Xeon).", "the scattering's phase shifts, for any resonances, 3 runs: 75 to 82 s each on 16 vCPUs (Intel Xeon).", "HSE06 relaxation in VASP (64 atoms): 261 s on 16 vCPUs (Intel Xeon).", "HSE06 force constants in VASP (64 atoms): 1,213 s on 16 vCPUs (Intel Xeon).", "PBEsol relaxation in VASP, 2 runs (64 atoms): 43 to 72 s each on 16 vCPUs (Intel Xeon).", "PBEsol force constants in VASP (64 atoms): 164 s on 16 vCPUs (Intel Xeon)."]}